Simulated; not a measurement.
{"formula": "CsTlCoCl6", "space_group": "C2", "property": "effective masses", "method": {"name": "r²SCAN+U+rVV10 without spin–orbit coupling or phonons, as the bare bands' conductivity masses, averaged over each edge's carriers at 300 K", "program": "The DFT code and BoltzTraP2 26.3.1"}, "notes": ["A carrier's mass is the harmonic mean over directions.", "The distance to the next band is the least at one k-point, among the states within 0.1 eV of the edge.", "The masses are averaged over magnetic domains.", "The moments are held in their order, which a real crystal may have lost at 300 K. Another order, even of nearly the same energy, can halve or double a heavy mass.", "Values are capped at 50 mₑ. A heavier mass is only rough, and the interpolation's noise can make it far too light.", "These masses can depend strongly on the U, and with the same U two codes differed by a quarter in one of our tests. Real carriers in such a crystal may hop as small polarons, which are left out.", "The remaining notes are on the crystal's structure and ground state.", "The crystal's structure is within 0.1 Å of space group P312.", "In our tests on five chlorides and bromides, the gap in r²SCAN with a U was up to 1.5 eV too narrow.", "r²SCAN+U+rVV10 can choose the wrong magnetic order, or give one to a crystal that really has none."], "caution": "Some of these results are doubtful; see the notes after them.", "structure": {"cell": {"a": 6.498, "b": 11.343, "c": 7.767, "beta": 90.01}, "sites": [["Cs", "2a", 0, 0, 0], ["Tl", "2b", 0, 0.3339, 0.5], ["Co", "2b", 0, 0.6667, 0.5], ["Cl", "4c", 0.1252, 0.5086, 0.6892], ["Cl", "4c", 0.1687, 0.8119, 0.6859], ["Cl", "4c", 0.1947, 0.1791, 0.6857]], "relaxed_in": "r²SCAN+U+rVV10 (U = 2.3 eV on Co)", "starting_structure": "a calculated one from the Alexandria database"}, "values": {"electron_mass_mₑ": 2.4, "electron_masses_by_direction_mₑ": {"at 2° from a": 1.9, "at 2° from the normal to the ab plane": 2.4, "along b": 3.1}, "electron_density_of_states_mass_mₑ": 1.8, "effective_density_of_conduction_states_at_300_K_per_cm3": 5.9e+19, "distance_to_the_next_conduction_band_of_its_spin_eV": 0.09, "hole_mass_mₑ": 13, "hole_masses_by_direction_mₑ": {"along b": 6.7, "at 9° from a": 16, "at 9° from the normal to the ab plane": "over 50"}, "hole_density_of_states_mass_mₑ": 9.7, "effective_density_of_valence_states_at_300_K_per_cm3": 7.5e+20, "distance_to_the_next_valence_band_of_its_spin_eV": 0.02}, "ground_state": {"method": "r²SCAN+U+rVV10", "program": "dft", "energy_above_hull_meV_per_atom": 40, "magnetic_order": "antiferromagnetic", "kind_of_order_is_decided_in_this_method": false}, "notes_on_the_results": {"notes": ["Holes: 6.70 mₑ along b, 15.6 at 9° from a and 67 at 9° from the normal to the ab plane, with a harmonic mean of 13.1. Their density-of-states mass, with all bands and valleys, is 9.67 mₑ. At the edge's own wavevector, the next band of its spin lies 0.08 eV lower. Among the states within 0.1 eV of the edge, that vertical distance falls to about 0.02 eV.", "The magnetic cell is twice as large as the crystal's primitive cell. That folds the bands, so the next band can be the same one, brought from another wavevector.", "The remaining notes are on the crystal's structure and ground state.", "The magnetic order is undecided, since the lowest states are too close to rank with confidence."], "on_the_method": {"known_error": "We have no test on magnets or on bands as narrow as its holes', whose masses depend strongly on the functional and the U, and whose real carriers often hop as small polarons."}}, "run_times": {"this_property": ["r²SCAN+U+rVV10 single point with band energies, 5 runs (18 atoms, 90 k-points, spin-polarised): from 1.7 min (bands at 46 k-points) to 3.9 min (bands at 320 k-points) on 16 vCPUs (Intel Xeon), summing to 15 min.", "BoltzTraP2, band interpolation and Boltzmann transport (18 atoms, 18 bands, 526 irreducible k-points): 6 s on 4 vCPUs (AMD EPYC).", "Together these used 4.1 vCPU-hours."]}}